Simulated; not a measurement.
{"property": "XPS core-level shifts at a defect", "host": "silicon", "formula": "Si", "space_group": "Fd-3m", "defect": "an interstitial F next to an interstitial O", "symbol": "F_i–O_i(-1)", "charge": -1, "series": ["Core-level shifts of O in silicon", "Core-level shifts of F in silicon", "Core-level shifts of the host's atoms around an interstitial guest next to an interstitial O in silicon"], "method": "Every value is calculated by DFT, and not measured, in the plane-wave PAW program VASP 6.6.1. The cell has 216 sites, on a lattice from r²SCAN in our DFT code, with one mean-value k-point, a cutoff of 410 eV and the PAW files F, O and Si_GW. The start is the lowest state of this charge in an earlier search of many sites, shapes and spins, in r²SCAN and HSE06. Its relaxation is in the meta-GGA r²SCAN, as a closed shell. That state's bonds, charges and core levels are used to choose at most three atoms, within 5.5 Å of the defect. On that structure, r²SCAN, the screened hybrid HSE06 and the GGA PBEsol give each one's binding energy as the difference of two total energies (ΔSCF), without and with a whole core hole. Its electron leaves the cell, the valence electrons relax, and the atoms and the other core electrons are held. The hole has no spin, and there is no spin–orbit coupling. Such an energy holds a constant of the PAW file, so only its shift is given, from a reference in the same supercell. Our own code aligns each cell with the perfect one by its far atoms' core levels, and takes out the potential of a charged defect's images, as Kumagai and Oba's point charges (Phys. Rev. B 89, 195205) in the crystal's calculated static permittivity. The warm-ups start from neutral atoms' density, which in a charged cell draws a harmless warning from VASP's mixer (BRMIX).", "definitions": "A positive shift is to a higher binding energy. It's that between two peaks of one sample, with one Fermi level, in the limit of few defects. A defect that moves the Fermi level also moves all the peaks together, which isn't counted. A charged defect's own potential is counted, with no screening by free carriers or by a nearby defect of the other sign. The initial-state part is from the Kohn–Sham core level in the ground state, and the screening part is the rest, which is negative where the electrons screen the hole better than at the reference. The final state is the one that an SCF with a closed shell reached, and there are no satellites, widths or intensities. Few atoms lie beside a dilute defect, so a shift doesn't show that its peak could be seen. A small v is a vacancy.", "lab_check": "This method missed its lab check, whose mark was a mean miss of 25%. On 36 shifts of a host's atom with one or two known bonds changed, r²SCAN's mean miss was 0.63 eV, or 56% of the measured shifts' mean size (59% in HSE06 and 52% in PBEsol). Of the 34 that were measured at 0.3 eV or more, it gave 33 the right sign and 1 almost no shift, but it gave the smaller shift of Si–H in silicon the wrong sign. All are lines of O, C, Si, Ge or As, so no metal's line was checked, and none was measured at a lone defect in a bulk crystal. They are of the same bond at a surface, at an interface or in a film, where its strain, screening and charge differ. Our shift was too large in 13 of the 14 where our defect was charged (mostly O–H), and too small in 15 of the 22 where it was neutral. On 6 shifts between two forms of a guest, mostly in heavily doped or implanted samples, r²SCAN's mean miss was 2.55 eV (89%), with every sign right. Most of that miss is from two shifts in SiO₂ between forms of opposite charge, which it made about 2.5 times too large.", "known_error": "In our tests in r²SCAN, a cell about twice as large moved 35 shifts at 16 charged defects by a mean 0.02 eV (1.5% of their mean size) and at most 0.08, and 12 shifts at 6 neutral ones by a mean 0.04 eV (6%) and at most 0.15, at a deep defect in silicon. A cutoff of 600 eV with harder PAW files for the light elements moved 20 shifts by a mean 0.01 eV (0.7%). Like atoms' core levels in the perfect cells differ by up to 0.04 eV, and mostly by under 0.01, so a shift of under 0.1 eV means little. Searching 61 defects again, with three times the random moves, found a lower state at 7 of their 183 stable charges (4%).", "notes": ["With one k-point, atoms that should be alike beside a deep defect in silicon can differ in their places and shifts, and the most shifted of them is the one given. ", "In our tests on a few gas molecules, the frozen core of this PAW file for Si made Si 2p shifts about 10% larger than all-electron ΔSCF's in PySCF with bonds to F or Cl, and about 20% with bonds to O."], "lines": [{"line": "O 1s", "atom": "O1", "which": "the defect's own O", "neighbours_in_r²SCAN": "2 Si at 1.65 Å", "against": "the line of O_i(0) in the same crystal", "shift_eV": {"r²SCAN": -0.57, "HSE06": -0.56, "PBEsol": -0.5}, "agreement_between_methods": "The three methods agree on the sign. They span 0.07 eV, or 13% of their mean size.", "parts_in_r²SCAN_eV": {"initial_state": -0.46, "screening": -0.11}, "alignment_and_images_included_in_r²SCAN_eV": -0.2, "reference_sites_in_r²SCAN": [{"neighbours": "2 Si at 1.61 Å"}]}, {"line": "F 1s", "atom": "F2", "which": "the defect's own F", "neighbours_in_r²SCAN": "1 Si at 1.84 Å and 1 O at 2.38 Å", "against": "the line of F_i(+1) in the same crystal", "shift_eV": {"r²SCAN": -4.37, "HSE06": -4.44, "PBEsol": -4.06}, "agreement_between_methods": "The three methods agree on the sign. They span 0.38 eV, or 9% of their mean size.", "parts_in_r²SCAN_eV": {"initial_state": -3.86, "screening": -0.51}, "alignment_and_images_included_in_r²SCAN_eV": -0.42, "reference_sites_in_r²SCAN": [{"neighbours": "2 Si at 1.75 Å"}]}, {"line": "Si 2p", "atom": "Si4", "which": "the Si whose bonds the defect changes most, or one of several such, which is on or near a site of its own, 1.7 Å from the nearest part of the defect", "neighbours_in_r²SCAN": "1 O at 1.65 Å, 1 F at 1.84 Å and 3 Si at 2.34 to 2.42 Å", "against": "the line of Si in the perfect crystal", "agreement_between_methods": "The three methods agree on the sign. They span 0.07 eV, or 18% of their mean size.", "parts_in_r²SCAN_eV": {"initial_state": 0.1, "screening": 0.33}, "alignment_and_images_included_in_r²SCAN_eV": -0.18, "reference_sites_in_r²SCAN": [{"neighbours": "4 Si at 2.36 Å"}]}], "structure_in_r²SCAN": {"shape": "One O lies between the sites, with 2 Si at 1.65 Å. One F lies between the sites, with 1 Si at 1.84 Å and 1 O at 2.38 Å. Those two atoms are 2.38 Å apart.", "largest_force_eV_per_Å": 0.01, "triplet_above_the_closed_shell_at_this_structure_and_k_point_eV": 1.06, "nearest_and_most_shifted_atoms": {"columns": "atom, x, y and z (Å from the defect's middle), and initial-state shift (eV; F 1s, O 1s and Si 2p) from its own site in the perfect crystal, or for one of the defect's own atoms from its reference", "rows": ["O1 0.354 -0.356 1.080 -0.46", "F2 -0.354 0.356 -1.080 -3.86", "Si3 -0.757 0.757 1.569 -0.17", "Si4 0.858 -0.857 -0.410 +0.10", "Si5 -1.930 1.932 -0.102 -0.34", "Si6 2.224 -2.221 1.057 -0.77", "Si7 0.852 1.911 -2.871 -0.32", "Si8 -1.910 -0.850 -2.874 -0.32", "Si9 -0.542 -2.307 -1.597 -0.65", "Si10 2.310 0.544 -1.598 -0.66", "Si11 -3.259 0.541 -1.494 -0.28", "Si12 -0.538 3.263 -1.493 -0.29", "Si13 -2.056 -0.778 2.725 -0.48", "Si14 0.779 2.056 2.724 -0.46", "Si15 -0.539 0.542 -4.215 -0.28", "Si16 0.840 -3.484 2.513 -0.26", "Si17 -3.297 3.300 1.233 -0.34", "Si18 3.612 -3.610 -0.169 -0.44"]}, "references": {"F_i(+1)": "One F lies between the sites, with 2 Si at 1.75 Å. Of the host's other atoms, these have drawn apart: Si–Si from 2.36 to 3.50 Å.", "O_i(0)": "One O lies between the sites, with 2 Si at 1.61 Å. Of the host's other atoms, these have drawn apart: Si–Si from 2.36 to 3.21 Å."}, "primitive_cell_Å": ["0.0000 2.7221 -2.7221", "-2.7221 -2.7221 0.0000", "0.0000 2.7221 2.7221"], "supercell_matrix": [[-3, -6, -3], [-3, 0, 3], [-3, 0, -3]], "nearest_image_Å": 16.3}, "run_times": ["r²SCAN relaxation in VASP, with core levels and a triplet's single point, 2 runs (217 to 218 atoms): 1,629 to 2,351 s each on 16 vCPUs (AMD EPYC).", "r²SCAN relaxation of the perfect cell in VASP, with core levels and Bader charges (216 atoms): 645 s on 16 vCPUs (AMD EPYC).", "r²SCAN relaxation in VASP, with core levels, a triplet's single point and Bader charges (217 atoms): 2,161 s on 16 vCPUs (AMD EPYC).", "r²SCAN single point in VASP, and its Bader charges in critic2 (216 atoms): 600 s on 16 vCPUs (AMD EPYC).", "r²SCAN single points without a core hole and with each, in VASP, from a semilocal warm-up, 4 runs (216 to 218 atoms): 562 to 3,047 s each on 16 vCPUs (AMD EPYC, Intel Xeon).", "HSE06 single point without a core hole, in VASP, from a semilocal warm-up, 4 runs (216 to 218 atoms): 1,399 to 2,368 s each on 16 vCPUs (AMD EPYC).", "HSE06 single point with a core hole, in VASP, from a semilocal warm-up, 6 runs (216 to 218 atoms): 1,311 to 2,700 s each on 16 vCPUs (AMD EPYC).", "PBEsol single points without a core hole and with each, in VASP, from a semilocal warm-up, 4 runs (216 to 218 atoms): 415 to 2,400 s each on 16 vCPUs (AMD EPYC).", "PBEsol single point without a core hole, in VASP, from a semilocal warm-up (216 atoms): 205 s on 16 vCPUs (AMD EPYC)."]}